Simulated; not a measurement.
{"formula": "Ru2FeGa", "space_group": "P4/mmm", "property": "altermagnetism and spin splitting", "method": {"name": "r²SCAN", "program": "dft", "known_error": "Its classing of a given order agreed with a second analysis for all 137 antiferromagnets in our tests, so it is as sure as the calculated order and structure."}, "notes": ["These values belong to the calculated collinear order, which may well not be the real one, and another order would have others.", "The remaining notes are on the crystal's structure and ground state.", "r²SCAN puts the magnetic metals Cr, Fe and Co too low in energy beside many of their compounds, so one that has been made can seem unstable, most of all where that element is among its competing phases.", "r²SCAN can give a metal moments that are too large, or that the real one lacks, and can choose the wrong order."], "caution": "The crystal's structure or ground state is in some doubt; see the notes after the results.", "structure": {"cell": {"a": 2.994, "c": 5.91}, "sites": [["Ru", "2g", 0, 0, 0.2488], ["Fe", "1c", 0.5, 0.5, 0], ["Ga", "1d", 0.5, 0.5, 0.5]], "relaxed_in": "r²SCAN", "starting_structure": "a calculated one from the Alexandria database"}, "values": {"is_altermagnet": false, "largest_spin_moment_within_a_sphere_μB": 3.17}, "ground_state": {"method": "r²SCAN", "program": "dft", "energy_above_hull_meV_per_atom": 50, "magnetic_order": "antiferromagnetic"}, "notes_on_the_results": {"notes": ["In the calculated order, spins are parallel out to 4.23 Å, and opposed in all of the Fe–Fe pairs at 5.91 Å and in none at 5.99 Å. The real crystal's pattern can be another.", "It isn't an altermagnet, since a translation takes one spin's atoms to the other's, which makes the two spins' bands the same at every k-point. None of the orders that were searched is one.", "The remaining notes are on the crystal's structure and ground state.", "The crystal lies 50 meV per atom above another structure of this formula, one from the Materials Project in space group Fm-3m.", "A non-collinear magnetic order, of which none was calculated, is likely to be lower."]}}